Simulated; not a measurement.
{"formula": "In2O3", "space_group": "Ia-3", "property": "barrier to an ion's migration", "of": {"ion": "In", "charge": 3, "mechanism": "vacancy", "path": "the easiest"}, "method": {"name": "HSE06 in a supercell, on paths from nudged elastic bands in the learned potential PET-MAD", "program": "The DFT code, with UPET 0.3.1 and ASE 3.30 for the paths", "known_error": "In our tests on 21 barriers of charged defects in insulators, nearly all of them vacancies, HSE06 missed the measured one by 0.16 eV on average and was too low in 17, where r²SCAN missed by 0.13 eV; none of those had a charge of over 2, for which supercells err more."}, "notes": ["The barrier is the least energy, above the lowest form of one isolated vacancy, at which the hops that were found join into an endless path. The energy to make the vacancy, its binding to other defects, and zero-point motion are left out.", "The potential's own values come from structures that the learned potential PET-MAD relaxed and DFT didn't. The potential was trained on r²SCAN, and has no notion of charge.", "HSE06 samples the supercell's whole zone with one special k-point.", "The limiting hop is that of DFT's path, and needn't be the one that sets the potential's own barrier.", "An element's sites are numbered in the order in which the structure lists them.", "The search follows a limited number of forms and hops, and can miss a lower path.", "Fixed settings of the search for hops, unless a run says otherwise: BFGS relaxes the defect's forms to 0.015 eV/Å or for 150 steps, whichever comes first. A band starts with 5 to 9 images between its ends, and has springs of 1 eV/Å² and the improved tangent. FIRE moves it to 0.3 eV/Å or for 25 steps, and then, with its top image climbing and looser limits for the others, to 0.04 eV/Å or for 80 steps. A band that passes a resting place is split there. A top image that hasn't settled is then moved on its own, by BFGS. A hop is given up if its ends relax to other places, if over 0.12 eV/Å is left on its top image, or if an atom jumps over 2.2 Å between images. In a larger cell BFGS relaxes each form and saddle to 0.01 eV/Å or for 110 steps, with a saddle kept from moving along its band. Any band still running 120 minutes into the search is stopped, and so is any relaxation at 180 minutes.", "Fixed settings of DFT's correction of a hop: it takes up to 10 quasi-Newton steps, which start from the potential's force constants and move no atom over 0.2 Å. They end once the next is predicted to change the energy by under 0.02 eV, or 0.06 after the last that is allowed, and that change is added. A saddle whose first forces reach 0.15 eV/Å (rms) is also tested by a step off it, if any step is left. HSE06 takes its own such steps after the semilocal functional's, from that one's geometry and force constants wherever it has settled the cell.", "The remaining notes are on the crystal's structure and ground state.", "The gap of an oxide of Zn, Cd, In or tetravalent Sn in r²SCAN is often half the real one."], "caution": "Some of these results are doubtful; see the notes after them.", "structure": {"cell": {"a": 10.158}, "sites": [["In", "8a", 0, 0, 0], ["In", "24d", 0.2839, 0, 0.25], ["O", "48e", 0.0954, 0.1402, 0.6321]], "relaxed_in": "r²SCAN", "starting_structure": "a measured one from the Crystallography Open Database"}, "values": {"barrier_eV": 2.02, "path_crosses_the_crystal": "in all three directions", "hops_calculated_in_DFT": [{"between": "In1 and In2", "length_Å": 3.84, "saddle_above_the_lowest_form_eV": 2.02}, {"between": "In2 and In2", "length_Å": 3.86, "saddle_above_the_lowest_form_eV": 2.2}, {"between": "In2 and In2", "length_Å": 3.37, "saddle_above_the_lowest_form_eV": 2.27}], "energy_above_the_lowest_form_eV": {"In1": 0.0, "In2": 0.13}, "neighbours_of_the_moving_ion": {"at_the_limiting_saddle": "3 O at 1.94 to 2.08 Å", "nearest_other_atom_there": "O at 2.59 Å", "nearest_O_there_had_they_not_moved": "1.64 to 2.18 Å", "nearest_O_when_it_is_on_its_lattice_site": "6 at 2.14 to 2.23 Å"}, "by_the_learned_potential_alone": {"barrier_without_size_correction_eV": 2.1, "energies_along_the_limiting_hop_without_size_correction_eV": [0.09, 0.67, 1.73, 2.11, 1.8, 1.86, 1.47, 0.45, 0.01], "limiting_hop_bows_by_Å": 0.7}}, "ground_state": {"method": "r²SCAN", "program": "dft", "energy_above_hull_meV_per_atom": 0, "magnetic_order": "none"}, "notes_on_the_results": {"notes": ["The supercell has 80 atoms and repeats every 10.2 Å, with the crystal's lattice held. The vacancy is made by removing In³⁺, against a uniform background charge, so no polaron goes with it. A real vacancy may take a lower charge than that. The lattice is r²SCAN's, and HSE06's own could give another barrier. The potential has no notion of charge, so its own energies may be those of another charge.", "As the potential relaxes it in this supercell, without DFT, the vacancy is lowest at In2. It is 0.07 eV higher at In1.", "The barrier isn't corrected for the strain between the defect and its periodic copies, which is often worth 0.1 eV. The potential's correction, from a cell of 320 atoms (17.6 Å), wasn't applied, since the potential is too far from HSE06 here. By a sum over point charges, the charge's interaction with its copies makes the barrier too high by about 1.5 eV divided by the static permittivity, which wasn't calculated.", "In the potential, and before any correction for the cell's size, the limiting hop has a resting place on the way, 0.31 eV below the saddle.", "For comparison, r²SCAN by the DFT code puts the limiting saddle 2.01 eV above the same form of the vacancy, in the same supercell, where HSE06 has 2.02.", "On the vacancy as r²SCAN had relaxed it, HSE06 found forces of 0.06 eV/Å (rms), and took 1 step, which moved atoms by up to 0.05 Å. On the saddle as r²SCAN had relaxed it, HSE06 found forces of 0.12 eV/Å (rms), and took 1 step, which moved atoms by up to 0.11 Å.", "The saddle that limits the potential's easiest path in the larger cell lies there at 1.90 eV, against 2.11 eV in the supercell, so the cell's size may matter more than usual.", "In the supercell the potential has 2.11 eV for the saddle that limits its own easiest path, and on the same structures, with no atom moved, a second potential, PET-OMat, has 2.11 eV."]}, "run_times": {"this_property": ["HSE06 single point, 11 runs: from 19 s (40 atoms, 2×2×2 k-mesh) to 55 s (79 atoms, 1 k-point, charged cell) on 16 vCPUs, summing to 8.2 min.", "r²SCAN single point, 20 runs: from 7 s (40 atoms, 2×2×2 k-mesh) to 41 s (79 atoms, 1 k-point, charged cell) on 4 vCPUs, summing to 10 min.", "The learned potential PET-MAD, relaxations and nudged elastic bands for a vacancy's hops (79 atoms, at least 4 paths, minima and saddles relaxed again with 319 atoms): 4.0 min on 16 vCPUs (Intel Xeon).", "The learned potential PET-MAD, finite-difference Hessian to precondition DFT's steps, 5 runs (79 atoms): 49 to 79 s each on 4 vCPUs (AMD EPYC), summing to 5.7 min.", "Together these used 4.3 vCPU-hours."]}}